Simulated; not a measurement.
{"formula": "BaPd4Bi12", "space_group": "Im-3", "property": "Bader charges", "method": {"name": "r²SCAN+rVV10, with Bader's analysis of the density", "program": "our DFT code", "known_error": "In our tests on over 100 crystals, our DFT code's and VASP's mean charges of an element differed by 0.01 e in the median, and by about 0.3 e at most, in perchlorates, where our DFT code's match a calculation with all the electrons."}, "notes": ["A Bader charge is not an oxidation state: in a salt it's usually smaller, and in an alloy it also counts how the atoms share the space.", "Our own script averages the atoms' charges, and gives any maximum of the density on a bond between two like atoms of a non-metal or metalloid to those atoms.", "Electrons between the atoms, as in an electride, count as an atom's unless the density has a maximum there.", "The values leave out spin–orbit coupling."], "structure": {"cell": {"a": 9.919}, "sites": [["Ba", "2a", 0, 0, 0], ["Pd", "8c", 0.25, 0.25, 0.25], ["Bi", "24g", 0, 0.1601, 0.3417]], "relaxed_in": "r²SCAN+rVV10", "starting_structure": "a calculated one from the Alexandria database"}, "values": {"mean_charges_e": {"Ba": 1.26, "Pd": -0.55, "Bi": 0.08}, "mean_basin_volumes_Å3": {"Ba": 28.6, "Pd": 21.3, "Bi": 31.2}}, "ground_state": {"method": "r²SCAN+rVV10", "program": "our DFT code", "energy_above_hull_meV_per_atom": 6, "magnetic_order": "none"}, "run_times": {"this_property": ["Our DFT code, r²SCAN+rVV10 single point with Bader charges (17 atoms, 6×6×6 k-mesh): 19 s on 16 vCPUs (AMD EPYC)."]}}